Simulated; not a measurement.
{"property": "how strain changes a hop's barrier", "host": "wurtzite BeO", "formula": "BeO", "defect": "an interstitial Ge", "symbol": "Ge_i", "method": "Plane-wave PAW DFT, in a supercell of 224 sites with one k-point away from Γ, Gaussian smearing of 0.01 eV and no symmetry, at 0 K and without vibrations, dispersion or spin–orbit coupling. The starts are the lowest form and the highest saddle of the lowest path for long-range travel that a search with elastic bands had found in r²SCAN, without strain and with an older build. r²SCAN relaxed the atoms to 0.005 eV/Å without strain, and to 0.01 at each strain of the series. The saddle, to twice those forces, came from a minimum-mode search that tested its curvature and order once but not its ends, and was mostly followed by relaxations across that mode and our own Newton steps along it. HSE06 and PBEsol each moved the atoms again, without strain. Each method has its own lattice and elastic constants, and its cutoff's middle is 570 eV in r²SCAN, 510 eV in HSE06 and 510 eV in PBEsol. Each relaxed cell was searched for lower electronic states. A strained one starts from the unstrained structure and magnetic order, so another form may come lower under strain. Dipoles come from the stress less the perfect supercell's, averaged over the defect's own symmetry.", "known_error": "This kind missed its check against measurements. The main methods missed five measured migration volumes, all small, by 93% of their mean size on average. Only one was in a host with a gap, germanium, where r²SCAN has the right sign but over twice the size. No saddle's anisotropy was checked. A migration volume can depend on the supercell's size, mostly in oxides and Ge. In r²SCAN a larger supercell changed 13 of 77 migration volumes by over 10% and 0.5 Å³, with a median of 19% among those. Ten of them were among the 32 in oxides, and two among the five in Ge.", "definitions": "Strain and stress are positive in tension. The conventional cell's a lies along x and its b in the plane of x and y, and tensors are listed as xx, yy, zz, yz, xz and xy. The elastic dipole is minus the formation energy's slope in the strain, with the atoms' chemical potentials fixed. The relaxation volume is that energy's slope in the pressure, where 1 Å³ is 6.24 meV/GPa. It's the crystal's change of volume at a fixed number of sites. An atom's listed neighbours are only its nearest, and may leave out bonds that are over about a tenth longer. The barrier is the saddle's energy over the lowest form's, which needn't lie beside it, and leaves out the defect's formation. The migration dipole is the saddle's less the mean over the lowest form's orientations, and a positive migration volume means that pressure raises the barrier. Under biaxial strain the crystal is a film on the named plane with a free face, and under uniaxial stress a bar along the named direction with free sides, both by linear elasticity. Slopes are for the printed orientation under each equivalent plane or direction. The series takes at each sign the one that lowers the energy most, as if the defect could turn, and does so for the form and the saddle separately, so it gives the easiest copy of this hop, which needn't be enough for long-range travel. The barrier's slopes hold only while a strain splits the lowest form's orientations by less than kT.", "notes": ["Another saddle on the path lay within 0.15 eV of this one, and could become the highest under strain.", "Another path's top lay within 0.15 eV of this saddle, and could come lower under strain.", "This charge needn't be the stable one at a given Fermi level.", "The series changes the barrier by more than the margin at which the search met another form. No such rival was strained, so at the larger strains this needn't be the barrier to travel.", "Without strain, one such path runs only within one plane, or any equivalent one, and the search found none as low that spreads further.", "At a biaxial strain of +2% in r²SCAN, the lowest form may have changed its form, as an atom moved 0.33 Å.", "At a uniaxial strain of +1% in r²SCAN, the lowest form may have changed its form, as an atom moved 0.20 Å and its energy is 16 meV higher than the stresses account for.", "The series has no value for the saddle at a biaxial strain of -2% and a biaxial strain of -1%, since its run didn't finish."], "host_crystal": {"space_group": "P6_3mc", "a_b_c_Å": {"r²SCAN": [2.691, 2.691, 4.371], "HSE06": [2.684, 2.684, 4.357], "PBEsol": [2.692, 2.692, 4.371]}, "volume_per_atom_Å3": {"r²SCAN": 6.85, "HSE06": 6.8, "PBEsol": 6.86}, "bulk_modulus_GPa": {"r²SCAN": 225, "HSE06": 228, "PBEsol": 217}, "elastic_constants_in_r²SCAN_GPa": {"C11": 462, "C12": 125, "C13": 87, "C33": 501, "C44": 149, "C66": 168}, "band_gap_eV": {"r²SCAN": 8.56, "HSE06": 9.65, "PBEsol": 7.52}, "gap_under_pressure_meV_per_GPa": {"r²SCAN": 49.3, "HSE06": 50.0, "PBEsol": 48.1}}, "lowest_form": {"charge": 0, "net_spin_μB": 0, "structure_in_r²SCAN": {"point_group_within_0.1_Å": "m", "in_words": "One Ge has 1 O at 1.75 Å and 2 Be at 1.96 to 1.97 Å, and lies 0.53 Å from a site of O, which in the perfect crystal has 4 neighbours at a mean 1.65 Å. One O lies between the sites, with 2 Be at 1.57 Å, 1 Be at 1.72 Å and 1 Ge at 1.75 Å. The host's other largest moves are Be by 0.65 Å, Be by 0.49 Å, Be by 0.43 Å and Be by 0.42 Å.", "nearest_atoms_Å": ["O 0.49 -0.28 0.67", "Ge -0.49 0.28 -0.67", "Be -0.01 -1.76 0.51", "Be 1.51 0.89 0.51", "Be -0.09 0.05 2.26", "Be -1.92 1.11 0.39", "Be -0.02 0.01 -2.56"]}, "Bader_charges_and_volumes_in_r²SCAN": "Ge -0.10 e and 15.3 Å³; O -1.61 e and 9.6 Å³; the perfect host's Be +1.76 e and 1.4 Å³; the perfect host's O -1.76 e and 12.3 Å³", "elastic_dipole_eV": {"r²SCAN": [38.0, 31.5, 37.7, -0.6, 1.1, -5.6], "HSE06": [37.9, 31.4, 37.9, -0.6, 1.1, -5.7], "PBEsol": [35.3, 29.6, 35.9, -0.6, 1.0, -4.9]}, "relaxation_volume_Å3": {"r²SCAN": 25.5, "HSE06": 25.2, "PBEsol": 24.7}}, "saddle": {"charge": 0, "net_spin_μB": 0, "structure_in_r²SCAN": {"point_group_within_0.1_Å": "m", "in_words": "One Ge lies between the sites, with 3 O at 1.95 to 2.01 Å, 1 Be at 1.97 Å and 2 Be at 2.14 Å. One Be has 2 O at 1.53 to 1.54 Å and 1 Ge at 1.97 Å, and lies 0.65 Å from a site of Be, which in the perfect crystal has 4 neighbours at a mean 1.65 Å. The host's other largest moves are O by 0.66 Å, O by 0.66 Å, Be by 0.56 Å and Be by 0.55 Å.", "nearest_atoms_Å": ["Be -0.57 -0.33 0.74", "Ge 0.57 0.33 -0.74", "O -0.18 -0.10 2.20", "O -1.71 -0.98 -0.07", "O -0.36 -0.21 -2.38", "O 1.80 -1.18 -0.25", "O -0.12 2.15 -0.25", "Be 1.75 -1.08 -1.83", "Be -0.06 2.06 -1.83"]}, "Bader_charges_and_volumes_in_r²SCAN": "Ge -0.16 e and 15.2 Å³; Be +1.68 e and 1.6 Å³", "elastic_dipole_eV": {"r²SCAN": [47.0, 48.9, 25.9, -1.3, -2.2, -1.7], "HSE06": [47.0, 49.3, 26.3, -1.3, -2.2, -1.9], "PBEsol": [43.5, 45.4, 26.0, -1.1, -1.9, -1.7]}, "relaxation_volume_Å3": {"r²SCAN": 29.0, "HSE06": 28.8, "PBEsol": 28.2}}, "hop": {"largest_moves_between_its_ends": "O by (-0.4, 0.8, 0.0) Å", "barrier_eV": {"r²SCAN": 0.83, "HSE06": 0.86, "PBEsol": 0.81}, "migration_dipole_eV": {"r²SCAN": [12.3, 14.2, -11.8, -1.3, -2.2, -1.7], "HSE06": [12.4, 14.6, -11.6, -1.3, -2.2, -1.9], "PBEsol": [11.0, 13.0, -9.9, -1.1, -1.9, -1.7]}, "migration_volume_Å3": {"r²SCAN": 3.5, "HSE06": 3.6, "PBEsol": 3.5}, "slopes_of_the_barrier": {"meV_per_%_of_biaxial_strain": {"(0 0 1)": {"r²SCAN": -305, "HSE06": -312, "PBEsol": -278}}, "meV_per_%_of_strain_under_uniaxial_stress": {"[1 0 0], [1 1 0]": {"r²SCAN": -103, "HSE06": -103, "PBEsol": -91}, "[0 1 0]": {"r²SCAN": -139, "HSE06": -145, "PBEsol": -128}}}, "classical_rates_with_an_assumed_prefactor_of_1e13_per_s": {"at_400_°C": {"log10_of_hops_per_s": {"r²SCAN": 6.8, "HSE06": 6.6, "PBEsol": 6.9}, "factor_at_1_GPa_of_pressure": {"r²SCAN": 0.69, "HSE06": 0.68, "PBEsol": 0.69}, "range_of_the_methods_in_decades": 0.4}}}, "agreement_of_the_methods": "Each of the defect's volumes and slopes has 3 methods. Of the 6 that aren't close to zero, they agree on every sign, and their range is a median 7% of the largest size.", "series_in_r²SCAN": {"hydrostatic_pressure": {"volume_change_%": [-1.5, 0.0, 1.5], "pressure_GPa": [3.47, 0.0, -3.27], "lowest_form": {"change_in_formation_energy_meV": [542, 0, -530], "mean_distance_from_Ge_to_its_1_nearest_O_Å": [1.742, 1.748, 1.753]}, "saddle": {"change_in_formation_energy_meV": [615, 0, -603], "mean_distance_from_Ge_to_its_3_nearest_O_Å": [1.983, 1.992, 2.001]}, "barrier_eV": [0.899, 0.826, 0.753]}, "biaxial_strain_on_(0 0 1)": {"strain_%": [-2.0, -1.0, 0.0, 1.0, 2.0], "stress_GPa": [-12.19, -5.82, 0.0, 5.32, 10.16], "volume_change_per_unit_strain": 1.65, "lowest_form": {"change_in_formation_energy_meV": [1101, 556, 0, -622, -1327], "mean_distance_from_Ge_to_its_1_nearest_O_Å": [1.729, 1.737, 1.748, 1.8, 1.821]}, "saddle": {"change_in_formation_energy_meV": [null, null, 0, -870, -1732], "mean_distance_from_Ge_to_its_3_nearest_O_Å": [null, null, 1.992, 2.004, 2.019]}, "barrier_eV": [null, null, 0.826, 0.578, 0.421]}, "uniaxial_stress_along_[1 0 0]_unless_another_is_named": {"strain_%": [-1.0, 0.0, 1.0], "stress_GPa": [-4.33, 0.0, 4.08], "volume_change_per_unit_strain": 0.62, "lowest_form": {"direction": ["[1 1 0]", null, "[1 0 0]"], "change_in_formation_energy_meV": [126, 0, -263], "mean_distance_from_Ge_to_its_1_nearest_O_Å": [1.743, 1.748, 1.775]}, "saddle": {"direction": ["[1 0 0]", null, "[0 1 0]"], "change_in_formation_energy_meV": [314, 0, -353], "mean_distance_from_Ge_to_its_3_nearest_O_Å": [1.991, 1.992, 1.997]}, "barrier_eV": [1.013, 0.826, 0.737]}}, "run_times": ["r²SCAN relaxation and search for lower states of the perfect supercell, in the DFT code (224 atoms): 176 s on 8 vCPUs (AMD EPYC).", "r²SCAN relaxation and search for lower states, in the DFT code (225 atoms): 297 s on 8 vCPUs (AMD EPYC 9755).", "r²SCAN relaxations and searches for lower states under strain of the perfect supercell, in the DFT code, 5 runs (224 atoms): 192 to 613 s each on 8 vCPUs (AMD EPYC).", "r²SCAN relaxations and searches for lower states under strain, in the DFT code (225 atoms): 3,459 s on 8 vCPUs (Intel Xeon).", "r²SCAN saddle search and search for lower states, in the DFT code (225 atoms): 499 s on 8 vCPUs (Intel Xeon).", "r²SCAN saddle searches and searches for lower states under strain, in the DFT code (225 atoms): 1,437 s on 8 vCPUs (Intel Xeon).", "HSE06 relaxation and search for lower states of the perfect supercell, in the DFT code (224 atoms): 24 s on one H200.", "HSE06 relaxation and search for lower states, in the DFT code (225 atoms): 27 s on one H100.", "HSE06 saddle search and search for lower states, in the DFT code (225 atoms): 26 s on one H100.", "PBEsol relaxation and search for lower states of the perfect supercell, in the DFT code (224 atoms): 72 s on 8 vCPUs (AMD EPYC).", "PBEsol relaxation and search for lower states, in the DFT code (225 atoms): 170 s on 8 vCPUs (Intel Xeon).", "PBEsol saddle search and search for lower states, in the DFT code (225 atoms): 96 s on 8 vCPUs (AMD EPYC 9755)."]}